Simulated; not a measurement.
{"formula": "Ca3Al2Si3O12", "space_group": "Ia-3d", "property": "shifts of the vibrations at Γ with pressure", "method": {"name": "harmonic modes at Γ, from force constants by perturbation theory in r²SCAN, in cells with 2% less and more volume, with the shape and atoms relaxed", "program": "The DFT code, with our own scripts for the modes and their slopes", "known_error": "In our tests on 14 insulators without moments, half of 62 measured slopes, all under 10 cm⁻¹ per GPa, were met within 0.4, and nine in ten within 1.1."}, "notes": ["A Grüneisen parameter is −d ln ν/d ln V, and a slope is that times the frequency over the bulk modulus, both at zero pressure and 0 K.", "In our tests, two codes' Grüneisen parameters differed by up to 0.15 for lines above 170 cm⁻¹, and mostly by up to 0.4 for those from 90 to 150, and none under 90 was compared. For a line near 90 cm⁻¹ that pressure softens fast, they were −5.9 and −4.4.", "Polar modes are taken at their transverse frequencies.", "The remaining notes are on the crystal's structure and ground state.", "The gap in r²SCAN is typically 20 to 30% too narrow, by our tests."], "structure": {"cell": {"a": 11.846}, "sites": [["Ca", "24c", 0.125, 0, 0.25], ["Al", "16a", 0, 0, 0], ["Si", "24d", 0.375, 0, 0.25], ["O", "96h", 0.0383, 0.0451, 0.6512]], "relaxed_in": "r²SCAN", "starting_structure": "a measured one from the Crystallography Open Database"}, "values": {"highest_mode_slope_cm-1_per_GPa": 4.8, "highest_mode_gruneisen_parameter": 0.81, "least_gruneisen_parameter_of_modes_from_50_cm-1": 0.49, "modes": [{"frequency_cm-1": 153, "symmetry": "T1u", "allowed_in": "infrared", "gruneisen_parameter": 2.2, "slope_cm-1_per_GPa": 2.0, "kinetic_energy_and_motion": "Ca 73%, O 16%"}, {"frequency_cm-1": 158, "symmetry": "T2u", "allowed_in": "neither Raman nor infrared", "gruneisen_parameter": 2.0, "slope_cm-1_per_GPa": 1.8, "kinetic_energy_and_motion": "Ca 72%"}, {"frequency_cm-1": 179, "symmetry": "T2g", "allowed_in": "Raman", "gruneisen_parameter": 2.97, "slope_cm-1_per_GPa": 3.1, "kinetic_energy_and_motion": "Ca 87%"}, {"frequency_cm-1": 181, "symmetry": "Eg", "allowed_in": "Raman", "gruneisen_parameter": 0.83, "slope_cm-1_per_GPa": 0.9, "kinetic_energy_and_motion": "Ca 39%, O 39%, Si 21%; shifts SiO₄ groups"}, {"frequency_cm-1": 183, "symmetry": "T1u", "allowed_in": "infrared", "gruneisen_parameter": 1.75, "slope_cm-1_per_GPa": 1.9, "kinetic_energy_and_motion": "O 41%, Ca 28%, Si 16%"}, {"frequency_cm-1": 184, "symmetry": "T1g", "allowed_in": "neither Raman nor infrared", "gruneisen_parameter": 1.82, "slope_cm-1_per_GPa": 1.9, "kinetic_energy_and_motion": "Ca 87%"}, {"frequency_cm-1": 191, "symmetry": "T1g", "allowed_in": "neither Raman nor infrared", "gruneisen_parameter": 2.37, "slope_cm-1_per_GPa": 2.6, "kinetic_energy_and_motion": "Ca 80%"}, {"frequency_cm-1": 192, "symmetry": "T2u", "allowed_in": "neither Raman nor infrared", "gruneisen_parameter": 0.9, "slope_cm-1_per_GPa": 1.0, "kinetic_energy_and_motion": "Ca 43%, O 30%, Al 21%"}, {"frequency_cm-1": 193, "symmetry": "A2u", "allowed_in": "neither Raman nor infrared", "gruneisen_parameter": 0.87, "slope_cm-1_per_GPa": 1.0, "kinetic_energy_and_motion": "O 69%, Al 17%; turns SiO₄ groups"}, {"frequency_cm-1": 202, "symmetry": "A2g", "allowed_in": "neither Raman nor infrared", "gruneisen_parameter": 0.71, "slope_cm-1_per_GPa": 0.8, "kinetic_energy_and_motion": "Ca 46%, O 36%, Si 17%"}, {"frequency_cm-1": 204, "symmetry": "T1u", "allowed_in": "infrared", "gruneisen_parameter": 0.71, "slope_cm-1_per_GPa": 0.8, "kinetic_energy_and_motion": "Ca 48%, O 28%, Si 20%"}, {"frequency_cm-1": 233, "symmetry": "T1g", "allowed_in": "neither Raman nor infrared", "gruneisen_parameter": 2.05, "slope_cm-1_per_GPa": 2.8, "kinetic_energy_and_motion": "O 52%, Si 28%, Ca 21%; shifts SiO₄ groups"}, {"frequency_cm-1": 234, "symmetry": "Eu", "allowed_in": "neither Raman nor infrared", "gruneisen_parameter": 1.09, "slope_cm-1_per_GPa": 1.5, "kinetic_energy_and_motion": "O 44%, Al 27%, Si 21%"}, {"frequency_cm-1": 239, "symmetry": "T2g", "allowed_in": "Raman", "gruneisen_parameter": 2.18, "slope_cm-1_per_GPa": 3.0, "kinetic_energy_and_motion": "O 62%, Si 23%; shifts SiO₄ groups"}, {"frequency_cm-1": 239, "symmetry": "T1u", "allowed_in": "infrared", "gruneisen_parameter": 2.04, "slope_cm-1_per_GPa": 2.9, "kinetic_energy_and_motion": "O 35%, Ca 34%, Si 23%"}, {"frequency_cm-1": 244, "symmetry": "T2g", "allowed_in": "Raman", "gruneisen_parameter": 1.73, "slope_cm-1_per_GPa": 2.5, "kinetic_energy_and_motion": "O 48%, Ca 44%"}, {"frequency_cm-1": 250, "symmetry": "T2u", "allowed_in": "neither Raman nor infrared", "gruneisen_parameter": 1.48, "slope_cm-1_per_GPa": 2.2, "kinetic_energy_and_motion": "Ca 40%, O 29%, Si 20%"}, {"frequency_cm-1": 277, "symmetry": "T2g", "allowed_in": "Raman", "gruneisen_parameter": 0.99, "slope_cm-1_per_GPa": 1.6, "kinetic_energy_and_motion": "Ca 39%, O 38%, Si 23%"}, {"frequency_cm-1": 290, "symmetry": "T1g", "allowed_in": "neither Raman nor infrared", "gruneisen_parameter": 1.28, "slope_cm-1_per_GPa": 2.2, "kinetic_energy_and_motion": "O 60%, Si 36%; shifts SiO₄ groups"}, {"frequency_cm-1": 294, "symmetry": "A2u", "allowed_in": "neither Raman nor infrared", "gruneisen_parameter": 1.16, "slope_cm-1_per_GPa": 2.0, "kinetic_energy_and_motion": "Ca 65%, O 34%"}, {"frequency_cm-1": 298, "symmetry": "Eu", "allowed_in": "neither Raman nor infrared", "gruneisen_parameter": 1.3, "slope_cm-1_per_GPa": 2.3, "kinetic_energy_and_motion": "Ca 64%, O 16%"}, {"frequency_cm-1": 299, "symmetry": "T1u", "allowed_in": "infrared", "gruneisen_parameter": 1.36, "slope_cm-1_per_GPa": 2.4, "kinetic_energy_and_motion": "O 52%, Ca 25%, Al 18%"}, {"frequency_cm-1": 299, "symmetry": "T2u", "allowed_in": "neither Raman nor infrared", "gruneisen_parameter": 0.55, "slope_cm-1_per_GPa": 1.0, "kinetic_energy_and_motion": "Si 42%, O 38%; shifts SiO₄ groups"}, {"frequency_cm-1": 300, "symmetry": "T1g", "allowed_in": "neither Raman nor infrared", "gruneisen_parameter": 1.58, "slope_cm-1_per_GPa": 2.8, "kinetic_energy_and_motion": "O 72%, Ca 26%; turns SiO₄ groups"}, {"frequency_cm-1": 302, "symmetry": "A1u", "allowed_in": "neither Raman nor infrared", "gruneisen_parameter": 1.31, "slope_cm-1_per_GPa": 2.3, "kinetic_energy_and_motion": "O 52%, Al 41%"}, {"frequency_cm-1": 313, "symmetry": "T2u", "allowed_in": "neither Raman nor infrared", "gruneisen_parameter": 1.87, "slope_cm-1_per_GPa": 3.4, "kinetic_energy_and_motion": "O 72%; turns SiO₄ groups"}, {"frequency_cm-1": 319, "symmetry": "Eg", "allowed_in": "Raman", "gruneisen_parameter": 1.59, "slope_cm-1_per_GPa": 3.0, "kinetic_energy_and_motion": "O 94%; turns SiO₄ groups"}, {"frequency_cm-1": 330, "symmetry": "T1g", "allowed_in": "neither Raman nor infrared", "gruneisen_parameter": 1.25, "slope_cm-1_per_GPa": 2.4, "kinetic_energy_and_motion": "Ca 60%, O 40%"}, {"frequency_cm-1": 330, "symmetry": "Eu", "allowed_in": "neither Raman nor infrared", "gruneisen_parameter": 1.36, "slope_cm-1_per_GPa": 2.6, "kinetic_energy_and_motion": "O 58%, Al 39%"}, {"frequency_cm-1": 330, "symmetry": "T2g", "allowed_in": "Raman", "gruneisen_parameter": 1.18, "slope_cm-1_per_GPa": 2.3, "kinetic_energy_and_motion": "O 84%"}, {"frequency_cm-1": 333, "symmetry": "T2u", "allowed_in": "neither Raman nor infrared", "gruneisen_parameter": 0.94, "slope_cm-1_per_GPa": 1.8, "kinetic_energy_and_motion": "Al 53%, O 42%"}, {"frequency_cm-1": 350, "symmetry": "T2g", "allowed_in": "Raman", "gruneisen_parameter": 1.11, "slope_cm-1_per_GPa": 2.3, "kinetic_energy_and_motion": "O 60%, Si 40%; shifts SiO₄ groups"}, {"frequency_cm-1": 352, "symmetry": "T2u", "allowed_in": "neither Raman nor infrared", "gruneisen_parameter": 1.91, "slope_cm-1_per_GPa": 3.9, "kinetic_energy_and_motion": "O 69%; turns SiO₄ groups"}, {"frequency_cm-1": 354, "symmetry": "T1u", "allowed_in": "infrared", "gruneisen_parameter": 1.49, "slope_cm-1_per_GPa": 3.1, "kinetic_energy_and_motion": "Al 36%, O 28%, Ca 25%"}, {"frequency_cm-1": 368, "symmetry": "Eg", "allowed_in": "Raman", "gruneisen_parameter": 1.18, "slope_cm-1_per_GPa": 2.5, "kinetic_energy_and_motion": "O 81%, Ca 17%; bends SiO₄ groups"}, {"frequency_cm-1": 374, "symmetry": "A1g", "allowed_in": "Raman", "gruneisen_parameter": 1.55, "slope_cm-1_per_GPa": 3.4, "kinetic_energy_and_motion": "O 100%; turns SiO₄ groups"}, {"frequency_cm-1": 376, "symmetry": "A2g", "allowed_in": "neither Raman nor infrared", "gruneisen_parameter": 1.63, "slope_cm-1_per_GPa": 3.6, "kinetic_energy_and_motion": "O 57%, Ca 40%"}, {"frequency_cm-1": 381, "symmetry": "A1u", "allowed_in": "neither Raman nor infrared", "gruneisen_parameter": 0.74, "slope_cm-1_per_GPa": 1.7, "kinetic_energy_and_motion": "O 48%, Si 36%, Al 15%; shifts SiO₄ groups"}, {"frequency_cm-1": 384, "symmetry": "T1g", "allowed_in": "neither Raman nor infrared", "gruneisen_parameter": 0.81, "slope_cm-1_per_GPa": 1.8, "kinetic_energy_and_motion": "O 91%; turns SiO₄ groups"}, {"frequency_cm-1": 386, "symmetry": "T2g", "allowed_in": "Raman", "gruneisen_parameter": 1.3, "slope_cm-1_per_GPa": 2.9, "kinetic_energy_and_motion": "O 85%; turns SiO₄ groups"}, {"frequency_cm-1": 390, "symmetry": "T1u", "allowed_in": "infrared", "gruneisen_parameter": 1.47, "slope_cm-1_per_GPa": 3.4, "kinetic_energy_and_motion": "O 50%, Al 40%"}, {"frequency_cm-1": 393, "symmetry": "Eu", "allowed_in": "neither Raman nor infrared", "gruneisen_parameter": 1.28, "slope_cm-1_per_GPa": 3.0, "kinetic_energy_and_motion": "O 77%; bends SiO₄ groups"}, {"frequency_cm-1": 399, "symmetry": "T1u", "allowed_in": "infrared", "gruneisen_parameter": 0.79, "slope_cm-1_per_GPa": 1.8, "kinetic_energy_and_motion": "O 85%; turns SiO₄ groups"}, {"frequency_cm-1": 403, "symmetry": "T2u", "allowed_in": "neither Raman nor infrared", "gruneisen_parameter": 1.34, "slope_cm-1_per_GPa": 3.1, "kinetic_energy_and_motion": "O 73%, Al 20%; turns SiO₄ groups"}, {"frequency_cm-1": 410, "symmetry": "T1g", "allowed_in": "neither Raman nor infrared", "gruneisen_parameter": 0.99, "slope_cm-1_per_GPa": 2.4, "kinetic_energy_and_motion": "O 91%; turns SiO₄ groups"}, {"frequency_cm-1": 414, "symmetry": "Eg", "allowed_in": "Raman", "gruneisen_parameter": 1.31, "slope_cm-1_per_GPa": 3.2, "kinetic_energy_and_motion": "O 59%, Ca 36%"}, {"frequency_cm-1": 419, "symmetry": "T1u", "allowed_in": "infrared", "gruneisen_parameter": 1.1, "slope_cm-1_per_GPa": 2.7, "kinetic_energy_and_motion": "Al 45%, O 36%"}, {"frequency_cm-1": 422, "symmetry": "Eu", "allowed_in": "neither Raman nor infrared", "gruneisen_parameter": 0.96, "slope_cm-1_per_GPa": 2.4, "kinetic_energy_and_motion": "Al 52%, O 45%"}, {"frequency_cm-1": 438, "symmetry": "T1u", "allowed_in": "infrared", "gruneisen_parameter": 1.53, "slope_cm-1_per_GPa": 3.9, "kinetic_energy_and_motion": "Al 48%, O 33%, Ca 17%; stretches Al–O"}, {"frequency_cm-1": 440, "symmetry": "T2u", "allowed_in": "neither Raman nor infrared", "gruneisen_parameter": 1.48, "slope_cm-1_per_GPa": 3.8, "kinetic_energy_and_motion": "O 58%, Al 35%; stretches Al–O"}, {"frequency_cm-1": 442, "symmetry": "A2u", "allowed_in": "neither Raman nor infrared", "gruneisen_parameter": 1.13, "slope_cm-1_per_GPa": 2.9, "kinetic_energy_and_motion": "O 58%, Ca 22%, Al 20%"}, {"frequency_cm-1": 442, "symmetry": "A2g", "allowed_in": "neither Raman nor infrared", "gruneisen_parameter": 0.9, "slope_cm-1_per_GPa": 2.3, "kinetic_energy_and_motion": "O 75%; bends SiO₄ groups"}, {"frequency_cm-1": 457, "symmetry": "Eu", "allowed_in": "neither Raman nor infrared", "gruneisen_parameter": 1.51, "slope_cm-1_per_GPa": 4.0, "kinetic_energy_and_motion": "O 63%, Al 35%; stretches Al–O"}, {"frequency_cm-1": 466, "symmetry": "A1u", "allowed_in": "neither Raman nor infrared", "gruneisen_parameter": 1.23, "slope_cm-1_per_GPa": 3.4, "kinetic_energy_and_motion": "O 68%, Al 26%; bends SiO₄ groups"}, {"frequency_cm-1": 467, "symmetry": "T2u", "allowed_in": "neither Raman nor infrared", "gruneisen_parameter": 1.55, "slope_cm-1_per_GPa": 4.2, "kinetic_energy_and_motion": "Al 60%, O 33%; stretches Al–O"}, {"frequency_cm-1": 467, "symmetry": "T1g", "allowed_in": "neither Raman nor infrared", "gruneisen_parameter": 0.71, "slope_cm-1_per_GPa": 1.9, "kinetic_energy_and_motion": "O 81%; bends SiO₄ groups"}, {"frequency_cm-1": 470, "symmetry": "T1u", "allowed_in": "infrared", "gruneisen_parameter": 1.03, "slope_cm-1_per_GPa": 2.8, "kinetic_energy_and_motion": "O 88%"}, {"frequency_cm-1": 477, "symmetry": "T2g", "allowed_in": "Raman", "gruneisen_parameter": 1.03, "slope_cm-1_per_GPa": 2.9, "kinetic_energy_and_motion": "O 88%; bends SiO₄ groups"}, {"frequency_cm-1": 488, "symmetry": "A2u", "allowed_in": "neither Raman nor infrared", "gruneisen_parameter": 0.96, "slope_cm-1_per_GPa": 2.8, "kinetic_energy_and_motion": "Al 60%, O 40%; stretches Al–O"}, {"frequency_cm-1": 495, "symmetry": "T1g", "allowed_in": "neither Raman nor infrared", "gruneisen_parameter": 0.71, "slope_cm-1_per_GPa": 2.0, "kinetic_energy_and_motion": "O 79%, Si 20%; bends SiO₄ groups"}, {"frequency_cm-1": 507, "symmetry": "T1u", "allowed_in": "infrared", "gruneisen_parameter": 1.01, "slope_cm-1_per_GPa": 3.0, "kinetic_energy_and_motion": "O 64%, Si 22%; bends SiO₄ groups"}, {"frequency_cm-1": 510, "symmetry": "T2g", "allowed_in": "Raman", "gruneisen_parameter": 0.58, "slope_cm-1_per_GPa": 1.7, "kinetic_energy_and_motion": "O 83%, Si 17%; bends SiO₄ groups"}, {"frequency_cm-1": 519, "symmetry": "T2u", "allowed_in": "neither Raman nor infrared", "gruneisen_parameter": 0.81, "slope_cm-1_per_GPa": 2.5, "kinetic_energy_and_motion": "O 84%; bends SiO₄ groups"}, {"frequency_cm-1": 528, "symmetry": "Eg", "allowed_in": "Raman", "gruneisen_parameter": 0.8, "slope_cm-1_per_GPa": 2.5, "kinetic_energy_and_motion": "O 99%; bends SiO₄ groups"}, {"frequency_cm-1": 542, "symmetry": "T1u", "allowed_in": "infrared", "gruneisen_parameter": 1.06, "slope_cm-1_per_GPa": 3.4, "kinetic_energy_and_motion": "O 61%, Al 25%; bends SiO₄ groups"}, {"frequency_cm-1": 551, "symmetry": "A1g", "allowed_in": "Raman", "gruneisen_parameter": 0.79, "slope_cm-1_per_GPa": 2.5, "kinetic_energy_and_motion": "O 100%; bends SiO₄ groups"}, {"frequency_cm-1": 554, "symmetry": "Eu", "allowed_in": "neither Raman nor infrared", "gruneisen_parameter": 0.93, "slope_cm-1_per_GPa": 3.0, "kinetic_energy_and_motion": "O 81%; bends SiO₄ groups"}, {"frequency_cm-1": 565, "symmetry": "T1g", "allowed_in": "neither Raman nor infrared", "gruneisen_parameter": 0.83, "slope_cm-1_per_GPa": 2.8, "kinetic_energy_and_motion": "O 90%; bends SiO₄ groups"}, {"frequency_cm-1": 572, "symmetry": "A2g", "allowed_in": "neither Raman nor infrared", "gruneisen_parameter": 0.54, "slope_cm-1_per_GPa": 1.8, "kinetic_energy_and_motion": "O 69%, Si 31%; bends SiO₄ groups"}, {"frequency_cm-1": 573, "symmetry": "T2g", "allowed_in": "Raman", "gruneisen_parameter": 0.76, "slope_cm-1_per_GPa": 2.5, "kinetic_energy_and_motion": "O 92%; bends SiO₄ groups"}, {"frequency_cm-1": 588, "symmetry": "Eg", "allowed_in": "Raman", "gruneisen_parameter": 0.49, "slope_cm-1_per_GPa": 1.7, "kinetic_energy_and_motion": "O 77%, Si 22%; bends SiO₄ groups"}, {"frequency_cm-1": 592, "symmetry": "T2u", "allowed_in": "neither Raman nor infrared", "gruneisen_parameter": 0.97, "slope_cm-1_per_GPa": 3.4, "kinetic_energy_and_motion": "O 80%; bends SiO₄ groups"}, {"frequency_cm-1": 608, "symmetry": "T2u", "allowed_in": "neither Raman nor infrared", "gruneisen_parameter": 0.75, "slope_cm-1_per_GPa": 2.6, "kinetic_energy_and_motion": "O 69%, Al 20%; bends SiO₄ groups"}, {"frequency_cm-1": 616, "symmetry": "T1u", "allowed_in": "infrared", "gruneisen_parameter": 0.77, "slope_cm-1_per_GPa": 2.8, "kinetic_energy_and_motion": "O 69%, Si 20%; bends SiO₄ groups"}, {"frequency_cm-1": 628, "symmetry": "T2g", "allowed_in": "Raman", "gruneisen_parameter": 0.61, "slope_cm-1_per_GPa": 2.3, "kinetic_energy_and_motion": "O 82%, Si 17%; bends SiO₄ groups"}, {"frequency_cm-1": 636, "symmetry": "Eu", "allowed_in": "neither Raman nor infrared", "gruneisen_parameter": 0.68, "slope_cm-1_per_GPa": 2.5, "kinetic_energy_and_motion": "O 70%; bends SiO₄ groups"}, {"frequency_cm-1": 657, "symmetry": "A1u", "allowed_in": "neither Raman nor infrared", "gruneisen_parameter": 0.95, "slope_cm-1_per_GPa": 3.6, "kinetic_energy_and_motion": "O 77%, Al 16%; bends SiO₄ groups"}, {"frequency_cm-1": 817, "symmetry": "T1g", "allowed_in": "neither Raman nor infrared", "gruneisen_parameter": 1.12, "slope_cm-1_per_GPa": 5.3, "kinetic_energy_and_motion": "O 61%, Si 39%; stretches Si–O antisymmetrically"}, {"frequency_cm-1": 829, "symmetry": "Eg", "allowed_in": "Raman", "gruneisen_parameter": 0.86, "slope_cm-1_per_GPa": 4.2, "kinetic_energy_and_motion": "O 100%; stretches Si–O symmetrically"}, {"frequency_cm-1": 831, "symmetry": "T2g", "allowed_in": "Raman", "gruneisen_parameter": 1.11, "slope_cm-1_per_GPa": 5.4, "kinetic_energy_and_motion": "O 55%, Si 45%; stretches Si–O antisymmetrically"}, {"frequency_cm-1": 836, "symmetry": "T2u", "allowed_in": "neither Raman nor infrared", "gruneisen_parameter": 0.97, "slope_cm-1_per_GPa": 4.7, "kinetic_energy_and_motion": "O 80%, Si 18%; stretches Si–O"}, {"frequency_cm-1": 843, "symmetry": "T1u", "allowed_in": "infrared", "gruneisen_parameter": 1.01, "slope_cm-1_per_GPa": 5.0, "kinetic_energy_and_motion": "O 58%, Si 42%; stretches Si–O antisymmetrically"}, {"frequency_cm-1": 845, "symmetry": "T1g", "allowed_in": "neither Raman nor infrared", "gruneisen_parameter": 0.87, "slope_cm-1_per_GPa": 4.3, "kinetic_energy_and_motion": "O 94%; stretches Si–O"}, {"frequency_cm-1": 854, "symmetry": "T2g", "allowed_in": "Raman", "gruneisen_parameter": 1.05, "slope_cm-1_per_GPa": 5.2, "kinetic_energy_and_motion": "O 55%, Si 45%; stretches Si–O antisymmetrically"}, {"frequency_cm-1": 855, "symmetry": "A2u", "allowed_in": "neither Raman nor infrared", "gruneisen_parameter": 0.93, "slope_cm-1_per_GPa": 4.7, "kinetic_energy_and_motion": "O 99%; stretches Si–O symmetrically"}, {"frequency_cm-1": 861, "symmetry": "T1u", "allowed_in": "infrared", "gruneisen_parameter": 1.01, "slope_cm-1_per_GPa": 5.1, "kinetic_energy_and_motion": "O 59%, Si 40%; stretches Si–O antisymmetrically"}, {"frequency_cm-1": 864, "symmetry": "Eu", "allowed_in": "neither Raman nor infrared", "gruneisen_parameter": 0.89, "slope_cm-1_per_GPa": 4.5, "kinetic_energy_and_motion": "O 93%; stretches Si–O symmetrically"}, {"frequency_cm-1": 878, "symmetry": "A1g", "allowed_in": "Raman", "gruneisen_parameter": 0.86, "slope_cm-1_per_GPa": 4.4, "kinetic_energy_and_motion": "O 100%; stretches Si–O symmetrically"}, {"frequency_cm-1": 878, "symmetry": "T2u", "allowed_in": "neither Raman nor infrared", "gruneisen_parameter": 0.94, "slope_cm-1_per_GPa": 4.8, "kinetic_energy_and_motion": "O 64%, Si 32%; stretches Si–O"}, {"frequency_cm-1": 884, "symmetry": "Eg", "allowed_in": "Raman", "gruneisen_parameter": 1.01, "slope_cm-1_per_GPa": 5.2, "kinetic_energy_and_motion": "O 51%, Si 48%; stretches Si–O antisymmetrically"}, {"frequency_cm-1": 892, "symmetry": "Eu", "allowed_in": "neither Raman nor infrared", "gruneisen_parameter": 0.95, "slope_cm-1_per_GPa": 4.9, "kinetic_energy_and_motion": "O 53%, Si 47%; stretches Si–O antisymmetrically"}, {"frequency_cm-1": 897, "symmetry": "T2u", "allowed_in": "neither Raman nor infrared", "gruneisen_parameter": 0.95, "slope_cm-1_per_GPa": 5.0, "kinetic_energy_and_motion": "O 65%, Si 34%; stretches Si–O antisymmetrically"}, {"frequency_cm-1": 911, "symmetry": "T1u", "allowed_in": "infrared", "gruneisen_parameter": 0.95, "slope_cm-1_per_GPa": 5.0, "kinetic_energy_and_motion": "O 56%, Si 43%; stretches Si–O antisymmetrically"}, {"frequency_cm-1": 931, "symmetry": "T1g", "allowed_in": "neither Raman nor infrared", "gruneisen_parameter": 0.89, "slope_cm-1_per_GPa": 4.9, "kinetic_energy_and_motion": "O 65%, Si 34%; stretches Si–O antisymmetrically"}, {"frequency_cm-1": 979, "symmetry": "A2g", "allowed_in": "neither Raman nor infrared", "gruneisen_parameter": 0.86, "slope_cm-1_per_GPa": 4.9, "kinetic_energy_and_motion": "O 63%, Si 37%; stretches Si–O antisymmetrically"}, {"frequency_cm-1": 985, "symmetry": "A1u", "allowed_in": "neither Raman nor infrared", "gruneisen_parameter": 0.85, "slope_cm-1_per_GPa": 4.9, "kinetic_energy_and_motion": "O 54%, Si 44%; stretches Si–O antisymmetrically"}, {"frequency_cm-1": 1008, "symmetry": "T2g", "allowed_in": "Raman", "gruneisen_parameter": 0.81, "slope_cm-1_per_GPa": 4.8, "kinetic_energy_and_motion": "O 60%, Si 39%; stretches Si–O antisymmetrically"}], "bulk_modulus_GPa": 171}, "measured": ["Measured: bulk modulus 168 GPa (grossular, powder, uncertainty 25 GPa, static compression XRD).", "Measured: bulk modulus 167.8 GPa (grossular garnet, 300 K, adiabatic)."], "ground_state": {"method": "r²SCAN", "program": "dft", "energy_above_hull_meV_per_atom": 0, "magnetic_order": "none"}, "notes_on_the_results": {"notes": ["A separate calculation of its harmonic spectrum, by frozen waves, found no imaginary mode at its own wavevectors."]}, "run_times": {"this_property": ["r²SCAN relaxation in a fixed cell, 3 runs (80 atoms, 4×4×4 k-mesh): from 20 s (1 step) to 45 s (4 steps) on 16 vCPUs (AMD EPYC), summing to 1.8 min.", "r²SCAN DFPT Γ-point phonons with their ground state, 3 runs (80 atoms, 3×3×3 k-mesh): 2.4 to 3.1 min each on 16 vCPUs (AMD EPYC), summing to 8.1 min.", "Together these used 2.6 vCPU-hours."]}}